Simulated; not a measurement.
{"material": "amorphous SiO₂/largely crystalline HfO₂ with an oxide layer of 75% W and 25% Nb", "family": "dipole layers between amorphous silica and largely crystalline hafnia", "design": {"dopant": "W", "codopant": "Nb", "share": 25}, "added_cations_1e14_per_cm2": {"Nb": 1.81, "W": 5.44}, "method": "Learned potentials made this structure. NEP89 quenched the two films, and PET-MAD relaxed them, and then, with every mass set to 25 u, melted the middle of the stack at 5000 K, held it at 3200 K for 4.5 ps, cooled it to 1400 K in 9 ps and then to 100 K, and relaxed it. r²SCAN at 500 eV (PAW, Γ point, dipole correction) then relaxed it for up to 12 steps, towards 0.12 eV/Å. Atoms tagged 0 stayed where the potentials put them, and those tagged 2 moved as one body. The undoped stacks' and crystalline oxides' values were calculated beforehand in the DFT code, with the same PAW files. A threshold shift is the vacuum step of a blank, which is the same stack with a layer of HfO₂, less this stack's.", "check_against_measurements": "This method missed its check: for six elements, differences between mean shifts were 0.32 V off, where 0.25 was allowed and predicting no change gives 0.44. That supports a large change's direction, and not its size. The other quantities are unchecked. No measured shift was compared for Nb. No measured shift was compared for W.", "limits": "There is no silicon channel, gate metal or fixed charge, and the layer was put at the interface by hand. The potentials have no explicit long-range electrostatics. PET-MAD's energies favour large dipoles more than r²SCAN's do, so it probably exaggerates differences between layers. The slab's free faces can set its gap. The melt's height is fixed by an assumed volume for each oxide, which the added thickness mostly repeats.", "note": "This is one small glass. Its step scatters from glass to glass by 0.6 to 1.2 V, depending on the layer, so only the mean of many is a prediction. A state's shares are as the DFT code divides it among the atoms, and another division would give other shares.", "zero_of_the_shifts": "The blank only adds HfO₂ to HfO₂, which should shift nothing, yet its vacuum step lies 0.26 ± 0.05 V from that of the stack with no layer, for an unknown cause. So the zero of these shifts is unsure by about that much, and those from the blank were mostly more negative than the measured ones. This layer's mean shift is negative from the blank and positive from the stack with no layer, so the calculation doesn't show which way it moves a threshold.", "threshold_shift_of_all_cells_V": {"mean": -0.154, "standard_error": 0.077, "cells": 127, "mean_from_the_stack_with_no_layer": 0.11}, "r2SCAN": {"vacuum_step_hafnia_less_silica_eV": -1.278, "slab_gap_eV": 2.81, "highest_filled_state_shares": {"Si": 0.0, "O": 0.95, "Hf": 0.05, "W": 0.0, "Nb": 0.0}, "lowest_empty_state_shares": {"Si": 0.01, "O": 0.38, "Hf": 0.01, "W": 0.51, "Nb": 0.09}, "threshold_shift_V": -0.118, "largest_force_left_eV_per_angstrom": 0.086, "dopants": {"Nb": {"effective_coordination_number": 4.22, "oxygen_bond_angstrom": 1.902, "share_of_its_oxygens_on_Si": 0.3, "share_of_its_oxygens_on_Hf": 0.1}, "W": {"effective_coordination_number": 4.62, "oxygen_bond_angstrom": 1.847, "share_of_its_oxygens_on_Si": 0.04, "share_of_its_oxygens_on_Hf": 0.33}}, "Si_O_Si_bridges": 46, "oxygens_on_one_Si": 4, "O_O_bonds": 0}, "structure_from_the_learned_potentials": {"cell_angstrom": [10.5, 10.5, 30.0], "elements": "Si O O Si O O O O O O O O O O Si O O O O Si O Si O Si O O O Si O O Si O Si Si O O O O O Si O O Si Si Si Si Si O O O O O O Si Si O O O Si Si Si Si O O O O O O Si Si O O O O Hf O O Hf Hf O O Hf O O O O O Hf Hf O O Hf Hf O O Hf O O O O O Hf O O O Hf Hf Hf O O Hf O O O Hf O O O O O O O O Hf O Hf Hf Hf Hf O O O O O O O O Hf Hf Hf Hf O O O O O W W W O O O O O O O W Nb O O W O O O O O O O W O O O O Nb O", "tags": "1001111100110100100000001010110110011001000101000001100100111100111110012212212222211111122211212111212122211212122211221122112121112212122211111111111111111111111111111111111", "positions_angstrom": [[5.441, 4.855, 9.603], [6.033, 1.217, 6.093], [3.886, 8.082, 8.409], [1.107, 2.912, 12.602], [0.738, 1.488, 11.913], [0.014, 6.773, 11.512], [10.192, 0.352, 9.696], [6.599, 3.75, 9.684], [4.447, 2.524, 7.819], [1.002, 2.716, 5.056], [2.71, 3.054, 12.302], [7.906, 2.041, 11.141], [8.086, 0.843, 7.778], [1.391, 7.841, 9.481], [3.244, 1.565, 8.349], [6.092, 9.52, 7.625], [0.458, 4.152, 11.809], [9.304, 9.105, 7.827], [6.905, 5.936, 5.821], [1.547, 9.244, 5.66], [5.449, 5.414, 8.072], [9.769, 4.477, 8.288], [0.288, 3.91, 7.188], [2.596, 6.413, 5.783], [6.465, 10.487, 12.204], [10.462, 9.365, 5.38], [7.796, 10.087, 9.983], [6.982, 0.121, 6.795], [8.858, 9.477, 17.727], [4.163, 4.096, 10.287], [2.14, 1.703, 5.671], [8.564, 4.766, 11.135], [3.457, 8.156, 12.921], [4.805, 9.402, 8.596], [7.857, 9.764, 5.727], [9.04, 3.248, 9.057], [2.597, 7.473, 11.732], [8.753, 5.523, 7.598], [1.642, 5.239, 5.185], [3.589, 2.729, 10.979], [5.622, 3.816, 5.92], [9.032, 7.354, 5.764], [8.516, 5.862, 6.034], [7.778, 0.427, 11.39], [4.952, 2.414, 6.269], [0.006, 0.197, 11.319], [9.152, 8.893, 6.192], [4.192, 6.049, 5.763], [2.104, 0.169, 5.119], [2.278, 7.878, 5.078], [9.487, 4.816, 5.173], [2.711, 2.021, 9.791], [0.839, 9.34, 11.56], [5.515, 5.344, 6.436], [2.284, 7.912, 8.16], [5.066, 9.612, 10.184], [2.138, 6.531, 7.338], [2.01, 1.713, 7.307], [8.903, 10.354, 8.813], [1.174, 7.84, 11.07], [10.147, 5.266, 11.014], [8.021, 3.416, 10.312], [3.814, 0.082, 8.187], [1.738, 9.137, 7.263], [0.068, 5.268, 9.452], [9.126, 0.007, 12.164], [4.751, 7.209, 13.098], [4.632, 1.533, 11.358], [4.966, 10.458, 11.573], [0.465, 4.179, 5.598], [3.65, 2.209, 5.321], [2.484, 8.09, 14.238], [7.407, 10.077, 24.878], [2.159, 3.066, 24.895], [8.074, 8.25, 20.943], [2.159, 10.071, 24.883], [4.602, 6.563, 24.944], [2.562, 8.32, 20.783], [6.031, 3.066, 23.404], [9.846, 3.07, 24.941], [7.406, 3.073, 24.871], [0.786, 10.071, 23.411], [9.848, 6.573, 24.935], [1.931, 3.855, 16.248], [8.892, 10.136, 21.0], [7.97, 6.62, 16.73], [3.933, 1.282, 19.429], [5.154, 3.044, 19.623], [7.845, 4.796, 20.834], [2.159, 6.573, 24.894], [4.602, 3.061, 24.939], [0.788, 3.072, 23.42], [2.539, 4.85, 20.814], [8.895, 3.058, 20.978], [10.172, 4.821, 23.126], [5.107, 10.22, 19.571], [2.195, 8.319, 22.932], [1.035, 10.092, 21.27], [4.183, 8.349, 19.279], [7.139, 7.89, 19.191], [7.443, 8.32, 22.926], [0.013, 6.43, 19.57], [10.17, 8.322, 23.12], [1.089, 6.42, 21.273], [2.198, 4.823, 22.938], [8.701, 8.321, 24.508], [3.451, 1.314, 24.517], [7.751, 1.352, 20.783], [3.704, 6.59, 21.111], [7.445, 4.829, 22.922], [2.455, 1.3, 20.815], [4.602, 10.063, 24.942], [0.31, 5.922, 16.556], [9.848, 10.071, 24.934], [8.698, 1.321, 24.505], [7.442, 1.322, 22.92], [9.131, 1.369, 19.182], [6.446, 6.653, 21.311], [10.17, 1.324, 23.121], [4.915, 1.314, 23.12], [7.884, 7.057, 13.004], [5.637, 6.854, 17.584], [4.92, 4.817, 23.129], [3.451, 8.313, 24.517], [6.35, 3.045, 21.308], [5.281, 6.612, 19.675], [8.698, 4.821, 24.509], [10.344, 10.265, 19.525], [6.033, 10.067, 23.409], [1.064, 3.206, 21.198], [4.443, 4.986, 16.304], [1.058, 8.65, 16.552], [2.195, 1.326, 22.932], [4.919, 8.315, 23.126], [8.997, 6.467, 21.127], [7.408, 6.572, 24.888], [2.716, 6.732, 16.646], [0.789, 6.572, 23.417], [6.037, 6.567, 23.414], [3.454, 4.814, 24.522], [10.316, 3.03, 19.392], [3.97, 2.929, 17.722], [3.613, 10.023, 21.103], [3.957, 5.062, 19.13], [5.819, 6.14, 10.554], [3.685, 9.484, 16.906], [2.493, 8.488, 17.634], [1.362, 6.989, 15.318], [8.423, 6.955, 14.734], [9.851, 8.258, 19.631], [5.901, 4.438, 12.714], [10.042, 3.229, 17.076], [6.39, 4.794, 19.44], [6.128, 9.748, 17.694], [3.937, 9.675, 12.56], [1.406, 5.583, 14.281], [3.082, 4.39, 17.473], [0.035, 4.154, 15.633], [10.101, 7.636, 14.652], [9.048, 5.204, 14.778], [7.415, 8.59, 17.354], [6.358, 10.006, 21.147], [1.127, 1.441, 19.309], [1.813, 9.554, 18.981], [0.532, 2.977, 14.128], [6.916, 4.004, 16.883], [1.58, 4.42, 18.896], [6.518, 6.016, 14.732], [6.229, 5.512, 16.45], [6.39, 1.446, 19.308], [1.902, 7.132, 19.062], [7.568, 8.557, 15.45], [9.328, 4.845, 19.249], [6.152, 6.102, 12.436], [3.643, 3.159, 20.989]]}, "structure_after_r2SCAN": {"cell_angstrom": [10.5, 10.5, 30.0], "elements": "Si O O Si O O O O O O O O O O Si O O O O Si O Si O Si O O O Si O O Si O Si Si O O O O O Si O O Si Si Si Si Si O O O O O O Si Si O O O Si Si Si Si O O O O O O Si Si O O O O Hf O O Hf Hf O O Hf O O O O O Hf Hf O O Hf Hf O O Hf O O O O O Hf O O O Hf Hf Hf O O Hf O O O Hf O O O O O O O O Hf O Hf Hf Hf Hf O O O O O O O O Hf Hf Hf Hf O O O O O W W W O O O O O O O W Nb O O W O O O O O O O W O O O O Nb O", "tags": "1001111100110100100000001010110110011001000101000001100100111100111110012212212222211111122211212111212122211212122211221122112121112212122211111111111111111111111111111111111", "positions_angstrom": [[5.541, 4.861, 9.592], [6.033, 1.217, 6.093], [3.886, 8.082, 8.409], [1.258, 2.84, 12.555], [0.884, 1.407, 11.904], [0.265, 6.658, 11.564], [10.256, 0.318, 9.688], [6.665, 3.714, 9.666], [4.447, 2.524, 7.819], [1.002, 2.716, 5.056], [2.84, 3.057, 12.264], [8.01, 2.053, 11.176], [8.086, 0.843, 7.778], [1.414, 7.824, 9.488], [3.244, 1.565, 8.349], [6.092, 9.52, 7.625], [0.49, 4.019, 11.775], [9.304, 9.105, 7.827], [6.905, 5.936, 5.821], [1.547, 9.244, 5.66], [5.449, 5.414, 8.072], [9.769, 4.477, 8.288], [0.288, 3.91, 7.188], [2.596, 6.413, 5.783], [6.566, 10.51, 12.203], [10.462, 9.365, 5.38], [7.859, 10.107, 9.993], [6.982, 0.121, 6.795], [9.613, 9.465, 17.359], [4.25, 4.134, 10.278], [2.14, 1.703, 5.671], [8.633, 4.772, 11.148], [3.775, 8.123, 12.794], [4.805, 9.402, 8.596], [7.857, 9.764, 5.727], [9.087, 3.23, 9.064], [2.819, 7.485, 11.649], [8.753, 5.523, 7.598], [1.642, 5.239, 5.185], [3.703, 2.746, 10.936], [5.622, 3.816, 5.92], [9.032, 7.354, 5.764], [8.516, 5.862, 6.034], [7.886, 0.438, 11.402], [4.952, 2.414, 6.269], [0.111, 0.139, 11.304], [9.152, 8.893, 6.192], [4.192, 6.049, 5.763], [2.104, 0.169, 5.119], [2.278, 7.878, 5.078], [9.487, 4.816, 5.173], [2.76, 2.046, 9.796], [0.932, 9.279, 11.57], [5.515, 5.344, 6.436], [2.284, 7.912, 8.16], [5.146, 9.621, 10.161], [2.138, 6.531, 7.338], [2.01, 1.713, 7.307], [8.94, 10.364, 8.805], [1.337, 7.795, 11.087], [10.255, 5.214, 11.021], [8.081, 3.411, 10.324], [3.814, 0.082, 8.187], [1.738, 9.137, 7.263], [0.089, 5.26, 9.444], [9.232, -0.01, 12.157], [5.143, 7.271, 12.885], [4.759, 1.557, 11.282], [5.088, 10.488, 11.534], [0.465, 4.179, 5.598], [3.65, 2.209, 5.321], [2.924, 7.98, 14.17], [8.429, 10.041, 24.69], [3.181, 3.03, 24.707], [8.98, 8.232, 20.698], [3.182, 10.035, 24.695], [5.625, 6.527, 24.756], [3.536, 8.314, 20.61], [7.054, 3.03, 23.216], [10.869, 3.034, 24.753], [8.429, 3.038, 24.683], [1.809, 10.036, 23.223], [10.87, 6.537, 24.747], [2.52, 3.846, 16.165], [9.88, 10.074, 20.85], [8.541, 6.623, 16.509], [4.889, 1.253, 19.219], [6.107, 3.013, 19.385], [8.774, 4.782, 20.649], [3.181, 6.537, 24.706], [5.625, 3.025, 24.751], [1.811, 3.037, 23.232], [3.455, 4.82, 20.634], [9.838, 3.017, 20.812], [11.194, 4.785, 22.938], [6.048, 10.189, 19.421], [3.218, 8.283, 22.744], [2.028, 10.024, 21.076], [5.118, 8.34, 19.14], [7.975, 7.864, 18.924], [8.466, 8.285, 22.738], [0.912, 6.397, 19.355], [11.192, 8.286, 22.932], [2.026, 6.392, 21.076], [3.22, 4.788, 22.75], [9.724, 8.286, 24.32], [4.473, 1.278, 24.329], [8.71, 1.3, 20.601], [4.647, 6.541, 20.943], [8.467, 4.793, 22.734], [3.438, 1.306, 20.621], [5.624, 10.028, 24.754], [0.836, 5.96, 16.612], [10.87, 10.036, 24.746], [9.72, 1.285, 24.318], [8.464, 1.286, 22.732], [10.081, 1.281, 19.025], [7.411, 6.647, 21.111], [11.193, 1.288, 22.934], [5.938, 1.278, 22.932], [8.369, 7.012, 12.809], [6.237, 6.733, 17.428], [5.943, 4.782, 22.941], [4.473, 8.277, 24.329], [7.304, 2.996, 21.097], [6.15, 6.564, 19.518], [9.721, 4.785, 24.321], [11.331, 10.215, 19.389], [7.055, 10.031, 23.221], [2.047, 3.167, 21.041], [5.054, 4.912, 15.986], [1.791, 8.629, 16.486], [3.217, 1.29, 22.744], [5.941, 8.279, 22.938], [9.94, 6.483, 20.908], [8.431, 6.536, 24.7], [3.321, 6.594, 16.496], [1.812, 6.536, 23.229], [7.06, 6.532, 23.226], [4.476, 4.778, 24.334], [11.203, 2.988, 19.245], [4.647, 2.888, 17.514], [4.592, 10.027, 20.946], [4.794, 5.015, 18.898], [6.039, 6.137, 10.485], [4.548, 9.135, 16.514], [3.307, 8.405, 17.436], [1.856, 6.923, 15.304], [8.963, 6.938, 14.517], [10.728, 8.246, 19.299], [6.116, 4.452, 12.624], [10.695, 3.207, 17.058], [7.272, 4.786, 19.307], [6.891, 9.777, 17.483], [4.075, 9.699, 12.518], [1.847, 5.487, 14.291], [3.788, 4.366, 17.285], [0.573, 4.152, 15.593], [10.651, 7.617, 14.539], [9.608, 5.184, 14.69], [8.154, 8.603, 17.11], [7.359, 9.953, 20.957], [2.066, 1.438, 19.158], [2.828, 9.588, 18.773], [0.844, 2.92, 14.127], [7.449, 3.959, 16.79], [2.364, 4.475, 18.77], [7.071, 5.983, 14.526], [6.808, 5.467, 16.262], [7.345, 1.408, 19.125], [2.839, 7.132, 18.917], [8.148, 8.544, 15.189], [10.2, 4.814, 19.114], [6.534, 6.077, 12.333], [4.613, 3.142, 20.764]]}, "run_times": ["melt and quench of 2 cells with the learned potential PET-MAD, 64 runs (175 atoms): 2,221 to 6,387 s each on 4 vCPUs (AMD EPYC, Intel Xeon).", "r²SCAN relaxation, 128 runs (175 atoms): 112 to 1,471 s each on 16 vCPUs (AMD EPYC, Intel Xeon).", "HSE06 single point, 4 runs (175 atoms): 628 to 1,194 s each on 16 vCPUs (AMD EPYC, Intel Xeon)."]}